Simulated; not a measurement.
{"formula": "Y5ScN6", "space_group": "C2/m", "property": "point defect", "of": {"defect": "Sc vacancy"}, "method": {"name": "r²SCAN supercell at one k-point, searched from several starting structures in PBEsol, corrected for its size, and set against HSE06's band edges", "program": "VASP 6.6.1, with our DFT code for the band edges and the permittivity, and pydefect 0.10.1 for the correction"}, "notes": ["Charges from +3 to −3 were calculated, in a supercell of 60 atoms whose images lie 9.7 Å apart. There, at one mean-value k-point, away from Γ, VASP relaxed 32 defect structures with PBEsol, and then, with r²SCAN, the best at each charge that the defect held. A relaxation stops, often at its first step in the second functional, once it is predicted to gain under 4 meV more in the first or 8 meV in the second, and that gain is counted. One that runs out of steps may have up to 50 meV left. The size correction (after Kumagai and Oba) uses a static permittivity of 94 to 135 by axis.", "At a charge of −1 or above, the vacancy's holes can bond the anions around it in many ways. So further starting structures brought those anions together, or moved one towards the empty site. The most promising new structures, if any, were also relaxed in r²SCAN, and count where it finds them clearly lower. A still lower one isn't ruled out.", "N₂ is taken as no richer than at 1000 K and 1 bar, and all else is at 0 K.", "Only the nearest neighbours are listed, so longer bonds may be left out."], "caution": "Some of these results are doubtful; see the notes after them.", "values": {"host_band_gap_eV": 1.07, "stable_charges": null, "transition_levels": [{"charges": "-1/-3", "above_valence_band_eV": null, "below_conduction_band_eV": null}], "formation_energy_with_fermi_level_at_valence_band_top_eV": {"+3": 4.59, "-1": null, "-2": 7.01, "-3": 7.04}, "formation_energy_with_fermi_level_in_mid_gap_eV": 5.44, "growth_for_these_energies": {"favours_the_defect": "most", "chemical_potentials_from_elements_at_0_K_eV": {"Sc": -3.33}, "in_equilibrium_with": ["the phases into which the crystal would decompose, in its place", "N₂ gas at 1000 K and 1 bar", "solid ScN from the Materials Project"]}, "opposite_growth": {"chemical_potentials_from_elements_at_0_K_eV": {"Sc": -0.44}, "in_equilibrium_with": ["the phases into which the crystal would decompose, in its place", "elemental Y", "solid ScN from the Materials Project", "solid YN from the Materials Project"], "adds_to_formation_energy_eV": 2.89}}, "structure": {"cell": {"a": 5.923, "b": 10.26, "c": 5.92, "beta": 109.47}, "sites": [["Y", "2a", 0, 0, 0], ["Y", "4g", 0, 0.335, 0], ["Y", "4h", 0, 0.1669, 0.5], ["Sc", "2d", 0, 0.5, 0.5], ["N", "4i", 0.2568, 0, 0.7452], ["N", "8j", 0.2443, 0.3375, 0.7455]], "relaxed_in": "r²SCAN", "starting_structure": "a calculated one from the Alexandria database"}, "ground_state": {"method": "r²SCAN", "program": "our DFT code", "energy_above_hull_meV_per_atom": 35, "magnetic_order": "none"}, "notes_on_the_results": {"notes": ["Aligned by the mean electrostatic potential, HSE06's valence-band top lies 0.47 eV below r²SCAN's, and its conduction-band bottom 0.05 eV above r²SCAN's, whose gap is 0.55 eV with the supercell's settings. Unless it is said below, a deep level stays put while those edges move, so its depth changes by that edge's shift.", "The level (−1/−3) isn't given: a further hole may well be held like the one before it, but this method can't show how deeply.", "At a charge of −3, its 6 nearest N (at first 2.36 Å away) move about 0.25 Å outwards. At a charge of +3, one N atom nearby moves 2.1 Å, and then has 2 N at 1.32 to 1.35 Å.", "At a charge of +1 it or the atoms near it can rearrange, but the best such structure that was found misses being stable by 0.63 eV where it comes nearest: one N atom nearby moves 2.6 Å, into the empty site, and then has 1 N at 1.27 Å.", "These energies put the crystal 35 meV per atom above its competing phases of other formulas, so it is taken as level with them, which narrows the chemical potentials' range or fixes them.", "The following capture's numbers are only for information, and aren't settled, since the energy of one of its two charges isn't. At a charge of +2 the defect can capture a hole from the valence-band top, which frees 0.62 eV. The atoms then rearrange, by 15.7 amu^½ Å in mass-weighted distance, and give 0.65 eV to phonons, which is more than that, so it gives off no light. Of that relaxation, 0.04 eV is the correction for the cell's size, mostly for the ions' polarisation beyond it. The motion and its forces are only those within the cell. An atom moves by 1.5 Å or more, so that distance is too long if a like site lies nearer. By the forces that set off that motion, the phonons' mean energy is 40 meV, and so the Huang–Rhys factor is 16. The two states' parabolas cross 0.00 eV up, which is the classical barrier to capture without light. Any error in HSE06's gap passes into these energies. This capture is at the level (+3/+2), 0.62 eV above the valence-band top and 0.45 eV below the conduction-band bottom. That isn't among the levels above, since the state at a charge of +2 misses being stable by 0.21 eV where it comes nearest. In that state, with one unpaired electron and 58% of the atoms' spin on two N, one N atom nearby moves 2.4 Å, into the empty site, and then has 1 N at 1.23 Å.", "These further numbers aren't settled. By r²SCAN's own states, at +3, +2, +1, 0, −1, −2 and −3, (−1/−2) lies 0.15 eV inside the valence band, and (+3/−3) lies 0.41 eV above the valence-band top. A carrier in a wide orbital is counted from its band edge there, and moves with it from r²SCAN to HSE06. The energy of so spread a hole depends on the cell. At its one k-point, the perfect crystal's highest filled level lies 0.39 eV below the valence-band top.", "With the Fermi level at the valence-band top, Y on Sc's site and a distant vacancy of Y together cost 0.5 eV less, so there this vacancy may turn into such a pair. Whether a charge more positive than −1 is stable isn't known, since that turns on an energy that this method can't give.", "These numbers aren't settled, and are only for information. The charges that came out stable are +3 and −3. With the Fermi level at the valence-band top, the formation energy came out at 5.20 eV at a charge of +2, 6.04 eV at +1, 6.87 eV at 0 and 7.00 eV or less at −1. A bound isn't a run's energy, but that of the next charge with a weakly bound carrier added. Counted from the valence-band top, the runs put the level (+3/−3) at 0.41 eV.", "The remaining notes are on the crystal's structure and ground state.", "At its size, the gap in r²SCAN is typically 20 to 40% too narrow, by our tests, and can be under half the real one."], "on_the_method": {"known_error": "This sort of defect wasn't checked systematically, but donors' levels deeper than 0.1 eV were 0.4 eV from measured ones on average, and anion vacancies' 0.6 eV; formation energies were 0.5 eV off for Schottky and Frenkel pairs, nearly all in halides, and a like calculation of neutral oxygen vacancies was 0.8 eV off."}}, "run_times": {"this_property": ["Our DFT code, r²SCAN single point (12 atoms, 4×4×4 k-mesh): 7 s on 4 vCPUs (AMD EPYC).", "Our DFT code, HSE06 single point with band energies (12 atoms, 100 k-points, bands at 5 k-points): 63 s on 16 vCPUs (AMD EPYC).", "Our DFT code, r²SCAN single point with band energies (12 atoms, 5×5×5 k-mesh, bands at 4 k-points): 13 s on 4 vCPUs (AMD EPYC).", "Our DFT code, r²SCAN DFPT Γ-point phonons, permittivity and Born charges with their ground state (12 atoms, 135 k-points, 525-point k-mesh for the density and further k-points of its own for the field's response): 1.7 min on 16 vCPUs (AMD EPYC).", "pydefect, finite-size charge corrections, 42 runs: 2 to 4 s each on 4 vCPUs, summing to 1.7 min.", "Its runs, timed or not, include those on the perfect crystal, and any on an element, but not those behind its hull of competing phases."]}}